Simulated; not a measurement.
{"formula": "SrRuPdAs2", "space_group": "I-4m2", "property": "band gap", "method": {"name": "HSE06, without phonons or spin–orbit coupling", "program": "dft", "known_error": "In our tests HSE06 closed several narrow gaps, of up to 0.3 eV, and an optical one of 0.75 eV. A zero can also be false where the real crystal has a lower symmetry."}, "caution": "Some of these results are doubtful; see the notes after them.", "values": {"band_gap_eV": 0.0}, "structure": {"cell": {"a": 4.067, "c": 12.284}, "sites": [["Sr", "2a", 0, 0, 0], ["Ru", "2c", 0, 0.5, 0.25], ["Pd", "2d", 0, 0.5, 0.75], ["As", "4e", 0, 0, 0.364]], "relaxed_in": "r²SCAN", "starting_structure": "a calculated one from the Alexandria database"}, "ground_state": {"method": "r²SCAN", "program": "dft", "energy_above_hull_meV_per_atom": 99, "band_gap_eV": 0.0, "magnetic_order": "ferromagnetic", "kind_of_order_is_decided_in_this_method": false}, "notes_on_the_results": {"notes": ["HSE06 loses the moments that r²SCAN has, so its result is for a state without any.", "The remaining notes are on the crystal's structure and ground state.", "The magnetic order is undecided, since the lowest states are too close to rank with confidence. DFT often gives a metal weak moments that the real one lacks, so this one's may not be real."]}, "run_times": {"this_property": ["HSE06 single point with band energies (5 atoms, 147 k-points, bands at 11 k-points, spin-polarised): 28 s on 16 vCPUs (AMD EPYC)."]}}